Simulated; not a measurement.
{"material": "amorphous Si₁₅Sb₉Te₇₆", "nominal_atomic_percent": {"Sb": 9.0, "Si": 15.0, "Te": 76.0}, "how_its_cells_were_made": "A learned potential (a NEP) cooled 6 melts of about 100 atoms (starting temperature 1200 K) at 0.7 K/ps, under 0.3 GPa, and another, PET-MAD, annealed them. VASP, in r²SCAN+rVV10 without spin, then relaxed each glass's atoms and volume at 0 K. The melts were cooled under a load, which was chosen to bring six trial glasses near their measured densities. So fast a quench leaves more disorder than a real glass has, and the composition may really crystallise or unmix.", "cell": "Number 3 of 6. One cell's values scatter about the glass's.", "atoms_in_the_cell": {"Sb": 8, "Si": 15, "Te": 75}, "structure": {"method": "A learned potential's quench, last relaxed in r²SCAN+rVV10 by our DFT code.", "cubic_cell_side_angstrom": 15.341, "positions_angstrom": {"Sb": [[8.47, 1.04, 8.03], [0.05, 6.99, 15.26], [4.18, 3.68, 15.18], [11.18, 6.59, 14.48], [14.04, 10.25, 2.55], [9.43, 2.25, 1.63], [1.51, 8.15, 4.41], [6.87, 13.28, 3.11]], "Si": [[8.05, 6.95, 12.52], [5.01, 6.31, 4.43], [3.48, 2.3, 11.76], [5.13, 14.65, 6.37], [1.66, 0.29, 7.36], [6.81, 5.94, 2.97], [12.76, 3.4, 1.08], [3.95, 15.16, 0.43], [4.5, 11.7, 15.28], [8.08, 6.52, 6.65], [10.13, 15.13, 13.15], [14.6, 9.54, 9.96], [4.23, 15.02, 13.45], [14.07, 6.79, 7.55], [2.49, 10.15, 10.69]], "Te": [[10.43, 6.76, 11.75], [9.57, 0.88, 4.1], [7.7, 4.11, 9.73], [2.46, 4.26, 12.97], [6.94, 10.36, 6.54], [13.18, 8.65, 14.54], [10.81, 12.86, 3.18], [13.26, 4.57, 14.18], [9.32, 13.63, 15.01], [14.13, 5.15, 9.49], [10.84, 11.64, 9.82], [1.13, 10.54, 8.62], [6.68, 3.53, 2.38], [11.01, 2.74, 11.01], [13.62, 2.12, 11.52], [14.99, 14.1, 7.38], [0.29, 14.57, 3.52], [2.19, 0.12, 12.04], [14.9, 3.73, 2.39], [15.31, 7.46, 11.36], [5.74, 5.51, 6.73], [8.75, 6.92, 4.26], [4.27, 8.73, 4.37], [11.14, 0.05, 7.74], [7.71, 5.38, 14.52], [1.16, 6.86, 6.97], [14.24, 6.4, 2.45], [7.87, 2.48, 5.56], [13.98, 11.41, 11.52], [2.5, 1.73, 1.09], [11.0, 11.59, 14.01], [13.32, 12.91, 1.93], [2.7, 7.65, 10.99], [8.65, 14.89, 11.1], [13.38, 3.5, 5.54], [6.33, 0.03, 1.29], [9.71, 5.1, 8.02], [3.91, 2.9, 9.35], [5.71, 1.65, 12.84], [6.45, 6.36, 10.67], [3.01, 5.89, 1.28], [10.86, 4.62, 2.21], [4.85, 10.81, 10.14], [4.56, 12.9, 4.65], [13.66, 14.77, 10.78], [13.1, 2.75, 8.21], [1.22, 11.02, 12.74], [12.39, 6.1, 5.77], [9.38, 9.55, 15.01], [5.42, 12.81, 13.18], [8.6, 8.63, 7.9], [2.68, 13.07, 1.03], [5.03, 1.58, 5.24], [13.86, 10.46, 5.31], [11.52, 9.05, 2.11], [6.32, 11.03, 1.53], [7.35, 9.31, 13.02], [1.39, 9.46, 0.92], [10.87, 12.64, 7.26], [7.41, 13.95, 7.14], [9.8, 2.28, 13.5], [12.73, 8.79, 8.49], [10.57, 10.41, 4.43], [6.81, 7.38, 0.88], [13.65, 15.32, 5.29], [8.36, 12.19, 10.86], [1.27, 2.44, 8.69], [3.54, 14.24, 8.29], [3.56, 9.5, 14.42], [3.0, 4.88, 3.83], [12.13, 1.0, 1.18], [4.48, 9.65, 7.53], [1.25, 10.94, 4.87], [2.03, 1.08, 4.95], [12.59, 14.4, 13.29]]}}, "density": {"method": "The volume that VASP's r²SCAN+rVV10 gave after the learned potential's quench.", "known_error": "It was about 4% under the measured density in 32 chalcogenide glasses and films.", "g_per_cm3": 5.04}, "thermal_conductivity": {"method": "Calculated by the harmonic theory of Allen and Feldman, in r²SCAN+rVV10 without spin, by our plane-wave PAW DFT code. That relaxed the cell's atoms again at its volume, to 0.003 eV/Å, and found its force constants by perturbation theory, at 300 eV and Γ. They were interpolated to 4×4×4 wavevectors, with the long-ranged forces of the Born charges. A mode's diffusivity sums its couplings to the others by the heat flux, and we gave that sum's delta function a Gaussian's standard deviation of 0.28 meV, which is four spacings of the lower half of the modes. The modes have Bose–Einstein statistics, and the structure is frozen at every temperature. Anharmonicity, the long free paths of sound waves, any electrons' heat and a film's interfaces are left out.", "known_error": "It usually reads low, and it failed its check on changes. For about 35 chalcogenide glasses and films at room temperature, it gave a median of about 0.75 of the measured value, and 0.6 to 1.15 for eight in ten. Most bulk selenides read about 0.7, as did Ge₂Sb₂Te₅, the best-measured film, while one laboratory's films and two Te-rich glasses mostly read high. It followed the changes among bulk Ge–Ga–Se glasses, but among like tellurides it did worse than assuming none. Other temperatures are unchecked, and many such glasses soften or crystallise below 600 K.", "at_300_k_w_per_m_k": 0.107, "along_x_y_and_z_at_300_k_w_per_m_k": [0.101, 0.107, 0.114], "by_temperature_w_per_m_k": {"100 K": 0.101, "150 K": 0.105, "200 K": 0.106, "250 K": 0.107, "300 K": 0.107, "400 K": 0.108, "500 K": 0.108, "600 K": 0.108}}, "dielectric_response": {"method": "Perturbation theory in r²SCAN+rVV10 by our DFT code, on one shifted k-point, with the ions' part from the harmonic modes at Γ. One soft mode can dominate that part in a cell.", "known_error": "These weren't checked against measurements, and defect levels in a quenched cell's gap can inflate them. In 99 chalcogenide cells the electronic constant was a median 6% above that of a method in VASP, and the static one 9%. In this cell, the program warned that the k-points may be too few for this response.", "electronic_dielectric_constant": 11.5, "static_dielectric_constant": 18.9, "mean_born_charges_e": {"Sb": 2.54, "Si": 1.94, "Te": -0.66}}, "run_times": ["r²SCAN+rVV10 relaxation, perturbation theory with a field and Allen–Feldman sums in our DFT code (98 atoms): 2,654 s on 16 vCPUs (AMD EPYC)."]}